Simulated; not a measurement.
{"formula": "BaRuO3", "space_group": "Cm", "property": "the electronic and static permittivities, Born charges and optical vibrations at Γ", "method": {"name": "the dielectric response, starting from the crystal as relaxed in HSE06", "program": "Our DFT code for the ground state", "in_general": "Perturbation theory gives the electronic permittivity and, except in most magnets, the Born charges. Where it can't take the ground state's functional, another stands in. Harmonic vibrations give the ions' part. Against measurements, r²SCAN's electronic permittivity was typically 5% off (HSE06's 2%), at worst 31% high or 66% low, and the top frequency 3%. Across 120 crystals, r²SCAN's static permittivity was typically 4% off below 20, and 21% above. Our DFT code gives the electrons' response and force constants. A repeat uses VASP. Our own scripts take slopes where runs give only forces or Berry phases, impose symmetry and sum rules, find the modes, and apply Gonze and Lee's formulas."}, "structure": {"cell": {"a": 9.928, "b": 5.793, "c": 7.954, "beta": 114.27}, "sites": [["Ba", "2a", 0, 0, 0], ["Ba", "2a", 0.2158, 0, 0.6615], ["Ba", "2a", 0.4335, 0, 0.3154], ["Ru", "2a", 0.6, 0, 0.8074], ["Ru", "2a", 0.7211, 0, 0.1618], ["Ru", "2a", 0.8296, 0, 0.5084], ["O", "2a", 0.5119, 0, 0.9897], ["O", "2a", 0.7011, 0, 0.6501], ["O", "2a", 0.928, 0, 0.3324], ["O", "4b", 0.1967, 0.2696, 0.336], ["O", "4b", 0.2357, 0.268, 0.9819], ["O", "4b", 0.4596, 0.2564, 0.6648]], "relaxed_in": "HSE06", "starting_structure": "a calculated one from the Materials Project"}, "values": {"electronic_permittivity": null, "static_permittivity": null, "refractive_index": null, "birefringence": null, "lowest_optical_vibration_at_Γ_in_cm⁻¹": null, "highest_vibration_at_Γ_without_the_longitudinal_shift_in_cm⁻¹": null, "highest_vibration_at_Γ_with_the_longitudinal_shift_in_cm⁻¹": null}, "notes_on_the_results": {"notes": ["Permittivity: no result. Its electrons found their state only from a start with a U, so the response's own runs could settle in another."]}}